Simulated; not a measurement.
{"formula": "YCd4O(BO3)3", "space_group": "Cm", "property": "the band gap in LAK, TASK, mTASK or HLE17, semilocal stand-ins for a hybrid", "method": {"name": "a meta-GGA made for gaps, starting from the crystal as relaxed in r²SCAN", "program": "VASP 6.6.1", "settings": {"functional": "TASK"}, "run_in": "TASK", "in_general": "Each meta-GGA is self-consistent on the ground state's structure and magnetic order, without spin–orbit coupling. In our tests against measured gaps, mean errors for s–p semiconductors and wide-gap insulators were: TASK +0.1 and −0.5 eV, mTASK +0.4 and +0.5, LAK −0.2 and −2.4, HLE17 −0.3 and −1.7, and r²SCAN −0.6 and −2.5. All were low for oxides with empty d shells, and TASK averaged −0.7 in oxides and fluorides. VASP gives the levels, and our own scripts find the band edges. Any check in GPAW calls Libxc through a wrapper of our own for LAK and HLE17, and makes some of its PAW files afresh."}, "values": {"band_gap_in_TASK_in_eV": 3.81, "excess_of_the_least_direct_gap_over_the_band_gap_in_TASK_in_eV": 0.18}, "structure": {"cell": {"a": 7.924, "b": 15.726, "c": 3.491, "beta": 99.99}, "sites": [["Y", "2a", 0.0006, 0, -0.0041], ["Cd", "4b", 0.1401, 0.3882, 0.3351], ["Cd", "4b", 0.2615, 0.184, 0.6337], ["B", "2a", 0.3693, 0, 0.7062], ["B", "4b", 0.4513, 0.3039, 0.0868], ["O", "2a", 0.195, 0, 0.5832], ["O", "2a", 0.8236, 0, 0.4231], ["O", "4b", 0.0879, 0.1417, 0.0681], ["O", "4b", 0.2901, 0.324, 0.8919], ["O", "4b", 0.4556, 0.0763, 0.7671], ["O", "4b", 0.476, 0.2323, 0.3129]], "relaxed_in": "r²SCAN", "starting_structure": "a measured one from the Crystallography Open Database"}, "notes_on_the_results": {"notes": ["Band gap in TASK, by VASP, on the structure that r²SCAN gave: 3.81 eV, indirect, from the zone-boundary point k = (0, 1, 0) to Γ. The least direct gap is 3.99 eV, at Γ. Here k is in the reciprocal axes of the conventional cell.", "Band gap in r²SCAN itself, by our DFT code in the ground state: 2.66 eV, indirect, from the zone-boundary point k = (0, 1, 0) to Γ."]}, "run_times": {"this_calculation": ["VASP, TASK ground state and band-edge search (18 atoms, 48 k-points): 5.8 min on 16 vCPUs (Intel Xeon)."]}}